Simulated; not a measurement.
{"formula": "Cu2GeO3", "space_group": "Imm2", "property": "relaxed structure and formation energy", "method": {"name": "r²SCAN", "program": "dft", "known_error": "On oxides and halides in our tests, it missed measured formation enthalpies by 0.07 eV per atom and volumes by 1% on average. Its competing phases and elements may have used any of our builds. Put on one zero, their energies agreed within 0.13 meV per atom in nine of ten, but about one magnetic run in fifty ended in another state."}, "notes": ["The hull is built from a list of measured and predicted phases of these elements, in the same method. Most of those were relaxed by a learned potential and then loosely by DFT, which in a few left the potential's cell as it was.", "In our tests the cohesive energies of 22 transition metals missed by 0.4 eV per atom on average, and a compound carries its elements' errors in proportion.", "A label such as O1 counts that element's sites, in the structure's order.", "The formation energy is relative to fcc Cu, diamond Ge and O₂ molecules.", "r²SCAN binds monovalent Cu in oxides too weakly against divalent Cu and the metal, by about 0.1 eV for each Cu atom in our test against measurement. So it makes Cu₂O unstable against CuO and Cu, though the real one is stable.", "r²SCAN puts Cu's and Ag's filled d levels too high, so such a compound's gap is typically 0.8 to 1.5 eV too narrow, and can close."], "caution": "Some of these results are doubtful; see the notes after them.", "values": {"formation_energy_eV_per_atom": -0.966, "energy_above_hull_meV_per_atom": 200, "cohesive_energy_eV_per_atom": 4.33, "band_gap_eV": 0.0, "states_at_fermi_level_per_eV_per_atom": 0.017, "unenhanced_sommerfeld_coefficient_mJ_per_K2_per_mol_of_atoms": 0.04, "density_g_per_cm3": 5.79, "volume_Å3_per_atom": 11.85, "magnetic_order": "none", "dimensions_of_bonding": 3, "is_polar": true, "nearest_neighbours_Å": {"Ge–O": 1.75, "Cu–O": 1.94}, "neighbours": {"Cu": "4 O (1 at 1.94, 2 at 2.06 and 1 at 2.74 Å) and 4 Cu at 2.72 Å", "Ge": "4 O (2 at 1.75 and 2 at 1.80 Å) [GeO₄ tetrahedron]", "O1": "2 Ge at 1.80 Å (113° apart) and 2 Cu at 2.74 Å", "O2": "1 Ge at 1.75 Å and 3 Cu (1 at 1.94 and 2 at 2.06 Å)"}, "shortest_distances_of_other_pairs_Å": {"Ge–Ge": 3.0, "Cu–Ge": 3.06}, "lowest_mixture_of_other_formulas": [{"formula": "GeO2", "space_group": "P4_2/mnm", "share_of_atoms": 0.5, "formation_energy_eV_per_atom": -1.818, "structure_is_from": "the Materials Project"}, {"formula": "CuO", "space_group": "C2/c", "share_of_atoms": 0.333, "formation_energy_eV_per_atom": -0.771, "structure_is_from": "the Materials Project"}, {"formula": "Cu", "share_of_atoms": 0.167}], "energy_above_that_mixture_meV_per_atom": 200}, "structure": {"cell": {"a": 2.997, "b": 10.918, "c": 4.344}, "sites": [["Cu", "4d", 0, 0.28, 0], ["Ge", "2a", 0, 0, 0.032], ["O", "2b", 0, 0.5, 0.3044], ["O", "4d", 0, 0.1342, 0.254]], "relaxed_in": "r²SCAN", "before_relaxation": {"source": "a calculated one from the Open Quantum Materials Database", "space_group": "Imm2", "cell": {"a": 3.039, "b": 10.169, "c": 4.621}, "sites": [["Cu", "4d", 0, 0.3026, 0], ["Ge", "2a", 0, 0, 0.0117], ["O", "2b", 0, 0.5, 0.2862], ["O", "4d", 0, 0.1418, 0.2299]]}}, "notes_on_the_results": {"notes": ["DFT reaches this structure both by itself and after a learned potential has taken the relaxation's first steps. Its relaxation looked for no distortion of lower symmetry, except any that an order of spins or orbitals brings. A separate calculation of its harmonic phonons, in the same method, gave an imaginary mode. That may mean that the crystal would distort at 0 K, but in a metal or a magnet it can also be only an error of that calculation. These values are for the structure as given.", "The states at the Fermi level are averaged over about 0.1 eV. The mesh of k-points doesn't resolve so few, so they and the Sommerfeld coefficient are only rough.", "Through its 4 O, Cu shares corners with 7 Cu (Cu–O–Cu 86 to 122°) and 5 Ge. Through its 4 O, Ge shares corners with 10 Cu and 2 Ge (Ge–O–Ge 113°).", "Another structure of this formula, one built by analogy in space group P2_12_12_1, lies 30 meV per atom below the crystal. That structure has a formation energy of −0.996 eV per atom and 11.9 Å³ per atom, and is listed with 24 atoms in its primitive cell. On its own mesh of k-points, that structure's gap is 0.2 eV in r²SCAN (a full calculation, which looks between those k-points, may find it up to 1 eV narrower, or closed).", "No lower state came from starting with parallel or opposed spins.", "Any gap is under 0.05 eV, as the valence and conduction bands touch or nearly do."]}, "run_times": {"relaxation_and_ground_state": ["The learned potential PET-MAD, first guess at the structure, which DFT may not use (6 atoms): 13 s on 4 vCPUs (AMD EPYC).", "r²SCAN single point, 12 runs: from 7 s (6 atoms, 288 k-points, light settings) to 24 s (12 atoms, 144 k-points, spin-polarised, light settings) on 4 vCPUs (AMD EPYC), summing to 2.6 min.", "r²SCAN relaxation, 3 runs (6 atoms): from 6 s (200 k-points, 2 steps) to 18 s (560 k-points, 6 steps) on 4 vCPUs (AMD EPYC), summing to 35 s.", "r²SCAN single point with band energies, 2 runs (6 atoms, 800 k-points): 10 s (bands at 485 k-points) and 21 s (bands at 1,737 k-points) on 16 vCPUs (AMD EPYC).", "r²SCAN single point with band energies (6 atoms, 800 k-points, bands at 8 k-points): 12 s on 4 vCPUs (AMD EPYC).", "Together these used 23 vCPU-minutes."]}}